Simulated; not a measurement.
{"formula": "Ag2Ga2TeS3", "space_group": "C2", "property": "Seebeck coefficient against doping and temperature", "of": {"carriers": "electrons"}, "method": {"name": "Boltzmann equation at a constant relaxation time, on r²SCAN's bands with spin–orbit coupling", "program": "The DFT code and BoltzTraP2 26.3.1"}, "notes": ["BoltzTraP2 interpolated the bands from 404 k-points that symmetry leaves distinct, and misses further points near the edges by about 1 meV.", "Each mass is that of one parabolic band with as many electrons and the same conductivity or Seebeck coefficient.", "The values without an axis are for grains of all orientations side by side. In so low a symmetry the axes are the conductivity's principal ones, which are found anew at each doping and temperature.", "While one sign of carrier conducts, the coefficient depends on how the relaxation time changes with energy, and not on its length. The second set of values has scattering in proportion to the density of states, which in doped crystals missed measurements by more, nearly always falling short, and sometimes had the wrong sign.", "The highest power factor is sought among the dopings of 10¹⁷ to 10²¹ per cm³ that give the coefficient the carriers' own sign, and leave the Fermi level within 0.5 eV of the gap.", "Doping only moves the Fermi level in the static crystal's bands, which is crude at 10²¹ per cm³. Phonon drag and polarons are left out, and whether the crystal can be so doped or so heated isn't calculated.", "The remaining notes are on the crystal's structure and ground state.", "r²SCAN puts Cu's and Ag's filled d levels too high, so such a compound's gap is typically 0.6 to 1.1 eV too narrow, and can close."], "caution": "Some of these results are doubtful; see the notes after them.", "structure": {"cell": {"a": 12.124, "b": 5.797, "c": 6.044, "beta": 117.53}, "sites": [["Ag", "4c", 0.143, 0, 0.8735], ["Ga", "4c", 0.1292, 0.4557, 0.3928], ["Te", "2a", 0, 0.703, 0], ["S", "2b", 0, 0.2462, 0.5], ["S", "4c", 0.2492, 0.7123, 0.7033]], "relaxed_in": "r²SCAN", "starting_structure": "a calculated one, made by putting other elements into a structure from the Materials Project or the Crystallography Open Database and relaxing it with the learned potential PET-OMat"}, "values": {"net_doping_per_cm3": [1e+18, 1e+19, 1e+20, 1e+21], "seebeck_coefficient_microvolt_per_K": {"300 K": [-260, -98, -27, null], "600 K": [-351, -168, -54, null], "900 K": [-408, -219, -80, null]}, "seebeck_coefficient_with_scattering_by_density_of_states_microvolt_per_K": {"300 K": [-209, -61, -6, null], "600 K": [-294, -116, -15, null], "900 K": [-346, -158, -27, null]}, "seebeck_coefficient_by_axis_microvolt_per_K": {"best conducting": {"300 K": [-260, -98, -26, null], "600 K": [-350, -168, -53, null], "900 K": [-407, -218, -79, null]}, "second": {"300 K": [-259, -98, -27, null], "600 K": [-350, -168, -54, null], "900 K": [-407, -219, -80, null]}, "third": {"300 K": [-260, -99, -27, null], "600 K": [-352, -170, -55, null], "900 K": [-409, -220, -81, null]}}, "conductivity_over_relaxation_time_1e18_per_ohm_m_s": {"300 K": [0.17, 1.6, 11, null], "600 K": [0.15, 1.5, 11, null], "900 K": [0.14, 1.4, 10, null]}, "conductivity_over_relaxation_time_by_axis_1e18_per_ohm_m_s": {"best conducting": {"300 K": [0.18, 1.7, 12, null], "600 K": [0.17, 1.6, 11, null], "900 K": [0.15, 1.5, 11, null]}, "second": {"300 K": [0.17, 1.5, 11, null], "600 K": [0.15, 1.4, 11, null], "900 K": [0.14, 1.3, 10, null]}, "third": {"300 K": [0.15, 1.4, 10, null], "600 K": [0.14, 1.4, 10, null], "900 K": [0.13, 1.3, 9.9, null]}}, "undoped_seebeck_coefficient_microvolt_per_K": {"900 K": -630}, "undoped_seebeck_coefficient_with_scattering_by_density_of_states_microvolt_per_K": {"900 K": -692}, "undoped_seebeck_coefficient_by_axis_microvolt_per_K": {"best conducting": {"900 K": -607}, "second": {"900 K": -642}, "third": {"900 K": -643}}, "undoped_conductivity_over_relaxation_time_1e18_per_ohm_m_s": {"900 K": 0.0026}, "undoped_conductivity_over_relaxation_time_by_axis_1e18_per_ohm_m_s": {"best conducting": {"900 K": 0.0028}, "second": {"900 K": 0.0025}, "third": {"900 K": 0.0024}}, "undoped_carriers_of_each_sign_per_cm3": {"900 K": 1.7e+16}, "fermi_level_above_the_conduction_band_bottom_eV": {"300 K": [-0.01, 0.09, 0.39, null], "600 K": [-0.08, 0.07, 0.38, null], "900 K": [-0.17, 0.03, 0.36, null]}, "conductivity_mass_in_electron_masses": {"300 K": [0.17, 0.18, 0.26, null], "600 K": [0.18, 0.19, 0.26, null], "900 K": [0.2, 0.21, 0.27, null]}, "seebeck_mass_in_electron_masses": {"300 K": [0.16, 0.16, 0.19, null], "600 K": [0.16, 0.17, 0.2, null], "900 K": [0.17, 0.17, 0.2, null]}, "highest_power_factor_over_relaxation_time_1e10_W_per_m_K2_s": {"300 K": 1.6, "600 K": 4.2, "900 K": 7.6}, "doping_at_that_power_factor_per_cm3": {"300 K": 6e+18, "600 K": 2e+19, "900 K": 3e+19}, "seebeck_coefficient_at_that_power_factor_microvolt_per_K": {"300 K": -132, "600 K": -135, "900 K": -138}, "gap_of_these_bands_eV": 1.3}, "ground_state": {"method": "r²SCAN", "program": "dft", "energy_above_hull_meV_per_atom": 25, "magnetic_order": "none"}, "notes_on_the_results": {"notes": ["The bands have a gap of 1.30 eV, against a gap of 1.33 eV without spin–orbit coupling.", "Within 0.3 eV of their bottom, the conduction bands have minima at Γ (one valley).", "The undoped values hang on the gap, and the coefficient above all on the assumption that electrons and holes have the same relaxation time. At 900 K they hold only for a perfect crystal, since a real one's defects can outnumber so few carriers. At 300 and 600 K the gap is too wide for the sums to give them.", "A null Seebeck coefficient at one doping is where the Fermi level would lie over 0.5 eV beyond the gap, which wasn't calculated."], "on_the_method": {"known_error": "In our only tests with gaps over 1 eV in r²SCAN, on three oxides and TiCoSb, whose gaps reach 2.2 eV, it fell short of all 14 measured coefficients, typically by a third."}}, "run_times": {"this_property": ["r²SCAN+SOC single point with band energies, 4 runs (8 atoms, 60 k-points): from 22 s (bands at 40 k-points) to 75 s (bands at 161 k-points) on 16 vCPUs (AMD EPYC), summing to 2.9 min.", "BoltzTraP2, band interpolation and Boltzmann transport (8 atoms, 10 bands, 404 irreducible k-points): 20 s on 4 vCPUs (AMD EPYC).", "BoltzTraP2, band interpolation and search for valleys (8 atoms, 10 bands, 404 irreducible k-points): 16 s on 4 vCPUs (AMD EPYC).", "Together these used 49 vCPU-minutes."]}}